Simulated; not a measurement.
{"formula": "Li7TaO6", "space_group": "R3", "property": "point defect", "of": {"defect": "Ta on Li's site", "site": ["Li", "3a", 0, 0, 0]}, "method": {"name": "r²SCAN supercell at one k-point, searched from several starting structures in PBEsol, relaxed in VASP, given its energies by single points in our DFT code, corrected for its size, and set against HSE06's band edges", "program": "VASP 6.6.1 for the supercells' structures, with our DFT code for their energies, our DFT code for the band edges and the permittivity, and pydefect 0.10.1 for the correction", "known_error": "This sort of defect wasn't checked systematically, but donors' levels deeper than 0.1 eV were 0.4 eV from measured ones on average, and anion vacancies' 0.6 eV; formation energies were 0.5 eV off for Schottky and Frenkel pairs, nearly all in halides, and a like calculation of neutral oxygen vacancies was 0.8 eV off. All those tests but the oxygen vacancies' had VASP's energies for the supercells, and not our DFT code's. The cells weren't relaxed again in our DFT code, which would usually change the energies only slightly. A capture's relaxation and emission peak are more sensitive to that."}, "notes": ["The remaining notes are on the crystal's structure and ground state.", "In a wide-gap oxide of Ti, V, Nb, Ta, Mo or W, the gap in r²SCAN is typically 0 to 15% below the measured edge of absorption, by our tests."], "caution": "Some of these results are doubtful; see the notes after them.", "structure": {"cell": {"a": 5.516, "c": 14.574}, "sites": [["Li", "3a", 0, 0, 0], ["Li", "9b", 0.0059, 0.3893, 0.4619], ["Li", "9b", 0.0163, 0.7291, 0.564], ["Ta", "3a", 0, 0, 0.3475], ["O", "9b", 0.0487, 0.6766, 0.0949], ["O", "9b", 0.0555, 0.3539, 0.932]], "relaxed_in": "r²SCAN", "starting_structure": "a calculated one from the Materials Project"}, "values": {"host_band_gap_eV": 6.1, "stable_charges": [4, 3, 2, 1, 0, -1, -2], "transition_levels": [{"charges": "+4/+3", "above_valence_band_eV": 3.36, "below_conduction_band_eV": 2.74}, {"charges": "+3/+2", "above_valence_band_eV": 3.66, "below_conduction_band_eV": 2.44}, {"charges": "+2/+1", "above_valence_band_eV": 4.14, "below_conduction_band_eV": 1.96}, {"charges": "+1/0", "above_valence_band_eV": 4.88, "below_conduction_band_eV": 1.21}, {"charges": "0/-1", "above_valence_band_eV": 5.05, "below_conduction_band_eV": 1.05}, {"charges": "-1/-2", "above_valence_band_eV": 5.78, "below_conduction_band_eV": 0.32}], "formation_energy_with_fermi_level_at_valence_band_top_eV": {"+4": -11.24, "+3": -7.88, "+2": -4.22, "+1": -0.08, "0": 4.8, "-1": 9.85, "-2": 15.63}, "formation_energy_with_fermi_level_in_mid_gap_eV": 0.95, "growth_for_these_energies": {"favours_the_defect": "most", "chemical_potentials_from_elements_at_0_K_eV": {"Ta": 0.0, "Li": -0.38}, "in_equilibrium_with": ["the phases into which the crystal would decompose, in its place", "elemental Ta", "solid Li₈Ta₂O₉ (structure by analogy)"]}, "opposite_growth": {"chemical_potentials_from_elements_at_0_K_eV": {"Ta": -10.21, "Li": -2.42}, "in_equilibrium_with": ["the phases into which the crystal would decompose, in its place", "O₂ gas at 1000 K and 1 bar", "solid Li₂O from the Materials Project"], "adds_to_formation_energy_eV": 8.17}, "unpaired_electrons": {"+4": 0, "+3": 1, "+2": 0, "+1": 1, "0": 0, "-1": 1, "-2": 0}, "capture_of_a_carrier": {"charge_before": 3, "captures": "hole", "zero_phonon_line_eV": 3.36, "relaxation_energy_eV": 1.23, "mean_phonon_energy_meV": 75, "huang_rhys_factor": null, "classical_barrier_to_nonradiative_capture_eV": null, "emission_peak_if_radiative_eV": 2.13, "emission_width_at_300_K_eV": 0.76}}, "ground_state": {"method": "r²SCAN", "program": "our DFT code", "energy_above_hull_meV_per_atom": 35, "magnetic_order": "none"}, "notes_on_the_results": {"notes": ["Charges from +4 to −2 were calculated, in a supercell of 84 atoms whose images lie 9.7 Å apart. There, at one mean-value k-point, away from Γ, VASP relaxed 27 defect structures with PBEsol, and then, with r²SCAN, the best at each charge that the defect held. A relaxation stops, often at its first step in the second functional, once it is predicted to gain under 4 meV more in the first or 8 meV in the second, and that gain is counted. One that runs out of steps may have up to 50 meV left. The size correction (after Kumagai and Oba) uses a static permittivity of 11.4 to 14.2 by axis. Of the two sites on which it settled, it is on the one that is lowest at a charge of +4, by 0.69 eV in PBEsol. Its other charges were started only there, and on another site its levels may differ.", "Aligned by the mean electrostatic potential, HSE06's valence-band top lies 0.77 eV below r²SCAN's, and its conduction-band bottom 0.32 eV above r²SCAN's, whose gap is 5.01 eV with the supercell's settings. These values leave out spin–orbit coupling, which narrows the ground state's gap by 0.05 eV. Unless it is said below, a deep level stays put while those edges move, so its depth changes by that edge's shift.", "The formation energies and levels are from single points in our DFT code with r²SCAN, at the same k-point, on the structures that VASP relaxed: the perfect cell's and the defect's at charges of +4, +3, +2, +1, 0, −1 and −2. The elements' energies are our DFT code's too, as the chemical potentials are. The structures, the spins, the orbitals that decide which states count and the relaxation that follows a capture are VASP's. So are r²SCAN's own gap and band edges above, and the energy by which the perfect crystal traps a carrier, which therefore compares only roughly with the energies here.", "At a charge of +4, it has 6 O at 1.98 to 2.04 Å, where Li had 6 O at 2.07 to 2.38 Å and 3 Li at 2.45 Å (of which 3 Li are now 2.75 Å away). At a charge of +3, with one unpaired electron and 81% of the atoms' spin on one Ta, it has 6 O at 1.98 to 2.19 Å, where Li had 6 O at 2.07 to 2.38 Å and 3 Li at 2.45 Å (of which 3 Li are now 2.70 to 2.74 Å away). At a charge of +2, it has 6 O at 2.00 to 2.28 Å, where Li had 6 O at 2.07 to 2.38 Å and 3 Li at 2.45 Å (of which 3 Li are now 2.68 to 2.80 Å away), and lies 0.3 Å off the site. At a charge of +1, with one unpaired electron and 54% of the atoms' spin on one Ta, it has 6 O at 2.06 to 2.33 Å and 1 Li at 2.62 Å, where Li had 6 O at 2.07 to 2.38 Å and 3 Li at 2.45 Å (of which 2 Li are now 2.78 to 2.80 Å away), and lies 0.3 Å off the site. At a charge of 0, it has 6 O at 2.06 to 2.33 Å, where Li had 6 O at 2.07 to 2.38 Å and 3 Li at 2.45 Å (of which 3 Li are now 2.66 to 2.83 Å away), and lies 0.3 Å off the site.", "These energies put the crystal 35 meV per atom above its competing phases of other formulas, so it is taken as level with them, which narrows the chemical potentials' range or fixes them.", "At a charge of +3 the defect can capture a hole from the valence-band top, which frees 3.36 eV. The atoms then move, by 1.9 amu^½ Å in mass-weighted distance, and give 1.23 eV to phonons, so the emission peaks at 2.13 eV. Of that relaxation, 0.40 eV is the correction for the cell's size, mostly for the ions' polarisation beyond it. The motion and its forces are only those within the cell. By the forces that set off that motion, the phonons' mean energy is 75 meV. That makes the band 0.72 eV wide at half its height in the cold, and 0.76 eV at 300 K. The classical barrier to capture and the Huang–Rhys factor are too sensitive to the small forces that were left on the initial structure to be given. Any error in HSE06's gap passes into these energies. Stiff modes rule the phonons' mean energy, so a Huang–Rhys factor made from it would be a lower bound. The hole is taken from its band's edge, though by this method it first traps itself in this crystal, by 0.92 eV, which would lower the zero-phonon line by as much. In our tests in GaN, this method's emission peaks were 0.15 to 0.9 eV too low.", "It didn't settle on every site, so a lower one may have been missed. Where Ta has a partly filled d or f shell, its levels are less sure, since r²SCAN misplaces such a shell.", "O₂ is taken as no richer than at 1000 K and 1 bar, and all else is at 0 K. With the Fermi level less than 2.81 eV above the valence-band top its energy is below zero, so it would form until it had pushed the Fermi level back.", "The size correction reaches 3.7 eV, so the energy at a charge of +4 and +3 is less sure. The level (−1/−2) lies inside r²SCAN's own conduction band, and would leave the gap if it moved with that edge to HSE06's. By this method, the last electron at a charge of −2 is bound hardly more deeply, if at all, than one that traps itself in the perfect crystal, which gains 0.88 eV with its self-interaction avoided. So it may belong or pass to the host, and that charge may not be stable. The charge 0 is stable by only 0.08 eV, which is within this method's error, so it may not be stable at all. Its structure at a charge of −1 and −2 isn't described here, and may differ by bonds that are broken or made. Only the nearest neighbours are listed, so longer bonds may be left out. In such a compound of Ta, HSE06's gap may be too wide as well as too narrow, and the levels' depths err with it. The edges' error also passes into the formation energies of charged states, and of those with a shallow or localised carrier."]}, "run_times": {"this_property": ["Our DFT code, HSE06 single point with band energies (14 atoms, 50 k-points, bands at 4 k-points): 29 s on 16 vCPUs (AMD EPYC).", "Our DFT code, r²SCAN single point with band energies (14 atoms, 196 k-points, bands at 4 k-points): 10 s on 4 vCPUs (AMD EPYC).", "Our DFT code, r²SCAN DFPT Γ-point phonons, permittivity and Born charges with their ground state (14 atoms, 4×4×4 k-mesh, further k-points of its own for the field's response): 13 s on 16 vCPUs (AMD EPYC).", "pydefect, finite-size charge corrections, 29 runs: 2 to 5 s each on 4 vCPUs, summing to 72 s.", "Our DFT code, r²SCAN single point, 8 runs (84 atoms, 1 k-point): from 12 s (charged cell) to 27 s on 4 vCPUs (Intel Xeon), summing to 2.4 min.", "Its runs, timed or not, include those on the perfect crystal, and any on an element, but not those behind its hull of competing phases."]}}